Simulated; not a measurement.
{"formula": "Pr(SO4)(OH)", "space_group": "P2_1/c", "property": "Bader charges", "method": {"name": "r²SCAN, with Bader's analysis of the density", "program": "our DFT code", "known_error": "In our tests on ten compounds of lanthanides with 4f in the core, our DFT code's charge on the lanthanide was 0.03 to 0.08 e higher than VASP's, and no other element's differed by more."}, "notes": ["Sites are numbered by element in the order of the structure's list, and are given only where an element's atoms differ by 0.05 e or more.", "A Bader charge is not an oxidation state: in a salt it's usually smaller, and in an alloy it also counts how the atoms share the space.", "Our own script averages the atoms' charges, and gives any maximum of the density on a bond between two like atoms of a non-metal or metalloid to those atoms.", "The remaining notes are on the crystal's structure and ground state.", "Pr is calculated as trivalent, with its 4f electrons held in the core, so their moment and levels are left out. Its PAW file is pslibrary's, regenerated with an added f projector that was set by agreement with VASP.", "Pr's filled 4f level can really lie above the anions' bands, and narrow the gap greatly.", "The gap in r²SCAN is usually too narrow, unless a real 4f level lies inside it."], "values": {"mean_charges_e": {"Pr": 2.37, "H": 0.59, "S": 4.11, "O": -1.42}, "charges_of_unlike_sites_e": {"O1": -1.44, "O2": -1.44, "O3": -1.31, "O4": -1.43, "O5": -1.45}, "mean_basin_volumes_Å3": {"Pr": 16.6, "H": 2.4, "S": 3.4, "O": 14.3}}, "structure": {"cell": {"a": 4.52, "b": 12.578, "c": 7.092, "beta": 111.38}, "sites": [["Pr", "4e", 0.1636, 0.0653, 0.3017], ["H", "4e", 0.2096, 0.6542, -0.028], ["S", "4e", 0.4031, 0.1448, 0.8857], ["O", "4e", 0.198, 0.0688, 0.9482], ["O", "4e", 0.2254, 0.2438, 0.816], ["O", "4e", 0.2368, 0.586, 0.0402], ["O", "4e", 0.3055, 0.6653, 0.441], ["O", "4e", 0.4696, 0.0953, 0.7163]], "relaxed_in": "r²SCAN", "starting_structure": "a measured one from the Crystallography Open Database"}, "ground_state": {"method": "r²SCAN", "program": "our DFT code", "energy_above_hull_meV_per_atom": 0, "magnetic_order_without_4f_moments": "none"}, "run_times": {"this_property": ["Our DFT code, r²SCAN single point with Bader charges (32 atoms, 96 k-points): 28 s on 16 vCPUs (AMD EPYC)."]}}